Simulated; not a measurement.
{"formula": "Mg4TeSe2S", "space_group": "P-4m2", "property": "point defect", "of": {"defect": "Ni on Mg's site", "site": ["Mg", "2g", 0, 0.5, 0.1467]}, "method": {"name": "HSE06 supercell at one k-point, with the atoms held where r²SCAN+rVV10 left them after a search in PBEsol, and corrected for its size", "program": "VASP 6.6.1, with our DFT code for the band gap and the permittivities, and pydefect 0.10.1 for the correction", "known_error": "Twelve levels of V to Ni in five semiconductors, none an oxide or halide, lay 0.2 eV too near the valence band on average and up to 0.75."}, "notes": ["Charges from +2 to −2 were calculated, in a supercell of 48 atoms whose images lie 9.5 Å apart. There, at one mean-value k-point, away from Γ, VASP relaxed 24 defect structures with PBEsol, and then, with r²SCAN+rVV10, the best at each charge that the defect held. A relaxation stops, often at its first step in the second functional, once it is predicted to gain under 4 meV more in the first or 8 meV in the second, and that gain is counted. One that runs out of steps may have up to 50 meV left. The size correction (after Kumagai and Oba) uses a static permittivity of 6.8 to 6.9 by axis. Of two sites it is on the one that is lowest at a charge of 0, by 0.59 eV in PBEsol. Its other charges were started only there, and on another site its levels may differ.", "Where Ni has a partly filled d or f shell, its levels are less sure, since its structures and spins come from semilocal functionals, and a hybrid too can misplace such a shell.", "An electron that might trap itself beside it wasn't sought. Only the nearest neighbours are listed, so longer bonds may be left out.", "The remaining notes are on the crystal's structure and ground state.", "The gap in r²SCAN+rVV10 is typically 20 to 30% too narrow, by our tests."], "caution": "Some of these results are doubtful; see the notes after them.", "structure": {"cell": {"a": 4.259, "c": 11.794}, "sites": [["Mg", "2g", 0, 0.5, 0.1467], ["Mg", "2g", 0, 0.5, 0.6077], ["Te", "1a", 0, 0, 0], ["Se", "2f", 0.5, 0.5, 0.2702], ["S", "1d", 0, 0, 0.5]], "relaxed_in": "r²SCAN+rVV10", "starting_structure": "a calculated one, made by putting other elements into a structure from the Materials Project or the Crystallography Open Database and relaxing it with the learned potential PET-OMat"}, "values": {"host_band_gap_eV": 2.86, "stable_charges": [0, -1], "transition_levels": [{"charges": "0/-1", "above_valence_band_eV": 1.94, "below_conduction_band_eV": 0.92}]}, "ground_state": {"method": "r²SCAN+rVV10", "program": "our DFT code", "energy_above_hull_meV_per_atom": 48, "magnetic_order": "none"}, "notes_on_the_results": {"notes": ["VASP then ran HSE06 on four of the defect's structures and on the perfect cell, with the atoms held. Those are the states that were stable in r²SCAN or might become so, with any other spin that lay lowest in PBEsol but that neither of the two could hold, and the hybrid hasn't tested any other charge. The valence-band top is the perfect cell's highest level, moved by r²SCAN's step from its k-point to the true top, and the gap of 2.9 eV is HSE06's by our DFT code. These values leave out spin–orbit coupling, which narrows the ground state's gap by 0.05 eV.", "As the Fermi level rises through the gap, the defect's charge goes from 0 to −1. (0/−1) lies 1.94 eV above the valence-band top and 0.92 eV below the conduction-band bottom. No positive state was found to be stable in the gap (though the crossing (+1/0) lies only 0.17 eV inside the valence band).", "Counting from the valence-band top, the study from r²SCAN+rVV10's energies, in the same gap, has (+1/0) at 0.21 eV; (0/−1) at 2.06 eV.", "At a charge of 0, with two unpaired electrons and 87% of the atoms' spin on one Ni, it has 2 Se at 2.45 Å and 2 Te at 2.60 Å, where Mg had 2 Se at 2.58 Å and 2 Te at 2.74 Å. At a charge of −1, with one unpaired electron and 98% of the atoms' spin on one Ni, it has 2 Se at 2.44 Å and 2 Te at 2.60 Å, where Mg had 2 Se at 2.58 Å and 2 Te at 2.74 Å.", "HSE06 often makes so wide a gap too narrow, by a few tenths of an eV or, in the widest, by over 2 eV, so levels may lie further from one edge or both than is given, and one just inside the true gap may be missed."]}, "run_times": {"this_property": ["Our DFT code, r²SCAN single point, 2 runs (8 atoms): 8 s (50 k-points) and 14 s (196 k-points) on 4 vCPUs (AMD EPYC).", "Our DFT code, r²SCAN single point with band energies, 2 runs (8 atoms, 50 k-points): 8 s (bands at 11 k-points) and 14 s (bands at 41 k-points) on 4 vCPUs (AMD EPYC).", "Our DFT code, HSE06 single point with band energies (8 atoms, 50 k-points, bands at 3 k-points): 52 s on 16 vCPUs (AMD EPYC).", "Our DFT code, r²SCAN single point with band energies (8 atoms, 147 k-points, bands at 4 k-points): 11 s on 4 vCPUs (AMD EPYC).", "Our DFT code, r²SCAN DFPT Γ-point phonons, permittivity and Born charges with their ground state (8 atoms, 100 k-points, further k-points of its own for the field's response): 35 s on 16 vCPUs (AMD EPYC).", "pydefect, finite-size charge corrections, 26 runs: 2 to 4 s each on 4 vCPUs, summing to 61 s.", "Its runs, timed or not, include those on the perfect crystal, and the semilocal search for the defect's structures."]}}